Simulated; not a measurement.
{"formula": "CaLaPd5P2", "space_group": "P4/mmm", "property": "orbital make-up of the electronic states", "method": {"name": "r²SCAN, with Löwdin's projections of the states", "program": "our DFT code", "known_error": "In our tests on 61 crystals, our DFT code and VASP agreed within 0.05 eV on a centre and 1 point on a share nine times in ten, but another choice of orbitals often changes a share by 10 to 60% of itself, and typically moves a centre by 0.1 eV, or by 0.3 for an early metal's d and 0.7 for a metal's p."}, "notes": ["Our DFT code projects the states on free atoms' orbitals, made orthogonal by Löwdin's method, and our own script averages over energy, so counts and shares are approximate.", "A shell's centre is the mean energy of the middle 80% of its filled states, over all its element's atoms, and its marks are the means around their 10% and 90% points. Its count includes its share of the bonds, so a formally empty shell has one too.", "Energies are from the Fermi level, and states are counted down to −12 eV, or −17 for La 5d and P 3p. A shell may have gaps between its marks, so its centre is a mean and needn't be a level. Weight in a distant band can pull a mark far out, and the centre too.", "Densities of states are of both spins, and are converged to about 5%, except beside narrow peaks and in dips. Those at the Fermi level are averaged over about 0.1 eV, so beside a steep edge they take in its tail.", "The rest of the states lies in shells that aren't named, such as most elements' outer s, or in no orbital, as between the atoms. Most metals' empty p shells aren't projected on, so their neighbours' counts and shares take in part of that weight.", "The empty d shell of Ca is projected on for the shares, and not for the counts.", "The d shells of Ca and La are wide enough to take in part of the neighbours' states, so their weight in the filled states and at the Fermi level can be too high.", "The f shell of La is empty in the free atom, so its count is mixed in from other states, and its weight in the filled states and at the Fermi level depends much on the projection."], "values": {"filled_shells": {"La 5d": {"electrons_per_atom": 2.1, "centre_eV": -3.48, "lower_mark_eV": null, "upper_mark_eV": -0.6}, "La 4f": {"electrons_per_atom": 0.2, "centre_eV": -2.77, "lower_mark_eV": -5.6, "upper_mark_eV": -0.6}, "Pd 4d": {"electrons_per_atom": 9.4, "centre_eV": -3.25, "lower_mark_eV": -5.0, "upper_mark_eV": -1.7}, "P 3p": {"electrons_per_atom": 3.6, "centre_eV": -4.62, "lower_mark_eV": -7.0, "upper_mark_eV": -1.0}}, "states_at_the_fermi_level_per_eV_per_atom": 0.18, "mean_states_per_eV_per_atom_in_ranges_from_the_fermi_level": {"−1.5 to 0 eV": 0.48, "−0.3 to 0 eV": 0.19, "0 to 0.3 eV": 0.23, "0 to 1.5 eV": 0.35}, "shares_at_the_fermi_level_percent": {"Pd 4d": 42, "P 3p": 23, "La 5d": 13, "Ca 3d": 4, "La 4f": 2, "the rest": 16}, "states_at_the_fermi_level_per_eV_per_atom_of_its_element": {"Ca 3d": 0.061, "La 5d": 0.21, "La 4f": 0.029, "Pd 4d": 0.13, "P 3p": 0.18}}, "structure": {"cell": {"a": 4.228, "c": 8.725}, "sites": [["Ca", "1a", 0, 0, 0], ["La", "1b", 0, 0, 0.5], ["Pd", "1c", 0.5, 0.5, 0], ["Pd", "4i", 0, 0.5, 0.2325], ["P", "2h", 0.5, 0.5, 0.3674]], "relaxed_in": "r²SCAN", "starting_structure": "a calculated one from the Alexandria database"}, "ground_state": {"method": "r²SCAN", "program": "our DFT code", "energy_above_hull_meV_per_atom": 66, "magnetic_order": "none"}, "notes_on_the_results": {"notes": ["Part of La 5d lies far down, among the s bands, which pull its lower mark down to −9.0 eV, so that isn't given as a value.", "Within 1.5 eV of the Fermi level the density of states, per eV and atom and averaged over about 0.1 eV, is highest (0.80) at −0.80 eV. Within 1.5 eV of the Fermi level it is lowest (0.18) at the Fermi level."]}, "run_times": {"this_property": ["Our DFT code, r²SCAN single point with density of states, 2 runs (9 atoms, 324 k-points, 2,048-point k-mesh for the density of states): 17 to 18 s each on 16 vCPUs (AMD EPYC).", "Of these, the runs added for the analysis of the shells (methods run: r²SCAN) used 4.5 vCPU-minutes.", "Of these, the runs added for the analysis of the Fermi level (methods run: r²SCAN) used 4.8 vCPU-minutes.", "A calculation may also rest on runs that weren't added for it."]}}